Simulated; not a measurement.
{"formula": "Ca8Zn2Ga", "space_group": "C2/m", "property": "magnetic moments under pressure", "method": {"name": "r²SCAN, from cells of slightly less and more volume with the shape and atoms relaxed, at 0 K", "program": "dft", "known_error": "In our tests of r²SCAN on three strongly magnetic metals, the net moment's fall with pressure was within 12% of the measured one in two of them, but three times too small in YFe₂, and in 29 crystals whose d ln m/d ln V was 1 or more, another meta-GGA found no magnetic order in half, and typically differed by a factor of two in the rest."}, "caution": "The crystal's structure or ground state is in some doubt; see the notes after the results.", "values": {"log_moment_slope_with_log_volume": 1.39, "hydrostatic_bulk_modulus_GPa": 24.5}, "structure": {"cell": {"a": 18.753, "b": 5.331, "c": 7.34, "beta": 108.38}, "sites": [["Ca", "4i", 0.094, 0, 0.444], ["Ca", "4i", 0.1674, 0, 0.9668], ["Ca", "4i", 0.2962, 0, 0.6846], ["Ca", "4i", 0.4684, 0, 0.2042], ["Zn", "4i", 0.318, 0, 0.2935], ["Ga", "2a", 0, 0, 0]], "relaxed_in": "r²SCAN", "starting_structure": "a calculated one from the Alexandria database"}, "ground_state": {"method": "r²SCAN", "program": "dft", "energy_above_hull_meV_per_atom": 27, "magnetic_order": "ferromagnetic"}, "notes_on_the_results": {"notes": ["With 2% less and more volume (steps of 0.02 in ln V), and the shape and atoms relaxed, in the same magnetic order, the pressure changes by +0.51 and −0.47 GPa, which is a bulk modulus of 24.5 GPa. Each 1% of volume changes a by 0.44%, b by 0.28% and c by 0.22%, and the angles too.", "The integral of the spin density's size, which is 0.22 μB per atom, changes by −2.69% when squeezed and by +2.89% when stretched, so d ln m/d ln V is 1.39. The net moment changes by −0.002 and +0.002 μB per formula unit.", "The remaining notes are on the crystal's structure and ground state.", "DFT often gives a metal weak moments that the real one lacks, so this one's may not be real."]}, "run_times": {"this_property": ["r²SCAN relaxation in a fixed cell, 7 runs (11 atoms, 288 k-points, spin-polarised): from 48 s (1 step) to 5.0 min (3 steps) on 16 vCPUs, summing to 20 min."]}}